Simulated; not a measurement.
{"formula": "Cs3BrCl2", "space_group": "P-3m1", "property": "band gap", "method": {"name": "HSE06, without phonons or spin–orbit coupling, but for the values that name the coupling", "program": "dft"}, "notes": ["The change that spin–orbit coupling makes to the gap is from HSE06 made self-consistent with it."], "values": {"band_gap_eV": 5.8, "gap_type": "direct", "valence_top_at": "Γ", "conduction_bottom_at": "Γ", "least_direct_gap_eV": 5.8, "band_gap_with_spin_orbit_eV": 5.63, "least_direct_gap_with_spin_orbit_eV": 5.63}, "structure": {"cell": {"a": 4.965, "c": 12.155}, "sites": [["Cs", "1a", 0, 0, 0], ["Cs", "2d", "1/3", "2/3", 0.3221], ["Br", "1b", 0, 0, 0.5], ["Cl", "2d", "1/3", "2/3", 0.839]], "relaxed_in": "r²SCAN+rVV10", "starting_structure": "a calculated one from the Open Quantum Materials Database"}, "ground_state": {"method": "r²SCAN+rVV10", "program": "dft", "energy_above_hull_meV_per_atom": 41, "band_gap_eV": 5.07, "magnetic_order": "none"}, "notes_on_the_results": {"on_the_method": {"known_error": "In our tests on ten ionic halides to which it gave 4 to 6 eV, HSE06 was 1.1 to 2.6 eV narrower than the measured band gap."}}, "run_times": {"this_property": ["HSE06 single point with band energies (6 atoms, 36 k-points, bands at 3 k-points): 11 s on 16 vCPUs (AMD EPYC).", "r²SCAN+SOC single point with band energies (6 atoms, 36 k-points, with a search for the band edges over many further k-points): 8 s on 16 vCPUs (AMD EPYC).", "HSE06+SOC single point (6 atoms, 36 k-points): 31 s on 16 vCPUs (AMD EPYC).", "r²SCAN single point, 2 runs (6 atoms): 6 s (50 k-points) and 8 s (144 k-points) on 4 vCPUs (AMD EPYC).", "r²SCAN single point with band energies, 2 runs (6 atoms, 50 k-points): 7 s (bands at 3 k-points) and 12 s (bands at 51 k-points) on 4 vCPUs (AMD EPYC).", "Together these used 16 vCPU-minutes."]}}